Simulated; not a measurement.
{"formula": "LiTaO3", "space_group": "R3c", "property": "relaxed structure and ground state", "method": {"name": "r²SCAN0", "program": "dft", "in_general": "The crystal is relaxed with density functional theory in a plane-wave PAW code, using r²SCAN0, a hybrid of r²SCAN with a quarter of exact exchange, with spin. DFT starts from a learned potential's guess (PET-MAD or PET-OMat) where that lies near the starting structure, and from the starting structure too where the guess goes far. A few collinear magnetic orders are tried wherever a moment survives, and the relaxation keeps the starting symmetry unless such an order lowers it. All this is at 0 K, for perfectly ordered crystals, without zero-point energy, spin–orbit coupling, a Hubbard U or long-range dispersion forces. Here r²SCAN relaxes each crystal first and searches its magnetic orders. r²SCAN0 then relaxes it again on a coarser k-mesh, and its energy is corrected to the usual mesh by the change that r²SCAN shows between the two. In HSE06, where we tested it, that leaves an error of about 2 meV per atom in an insulator, and up to 20 in a metal. Where both functionals give a crystal no moments and a gap of over 0.15 eV, and r²SCAN shows that the coarser mesh displaces its structure, that is corrected in the same way."}, "values": {"volume_Å3_per_atom": 10.33, "density_g_per_cm3": 7.58, "formation_energy_eV_per_atom": -2.983, "band_gap_eV": 6.6, "least_direct_gap_eV": 6.63, "magnetic_order": "none"}, "structure": {"cell": {"a": 5.106, "c": 13.728}, "sites": [["Li", "6a", 0, 0, 0], ["Ta", "6a", 0, 0, 0.2168], ["O", "18b", 0.0473, 0.344, 0.2856]], "relaxed_in": "r²SCAN0", "starting_structure": "a measured one from the Crystallography Open Database", "before_relaxation": {"space_group": "R3c", "cell": {"a": 5.154, "c": 13.783}, "sites": [["Li", "6a", 0, 0, 0], ["Ta", "6a", 0, 0, 0.2201], ["O", "18b", 0.0495, 0.3434, 0.289]]}}, "measured": ["Measured at 293 K: a = 5.154 Å and c = 13.783 Å (Hsu et al., Acta Crystallographica B, 1997; COD 2101846). The relaxed volume is 2.2% smaller. In the measured cell, the relaxed fractional coordinates put every atom within 0.04 Å of its measured place."], "notes_on_the_results": {"notes": ["Relaxed LiTaO₃: space group R3c, 10 atoms in the primitive cell, 10.33 Å³ per atom, 7.58 g/cm³", "Neighbours: Li has 6 O (3 at 2.03 and 3 at 2.26 Å) [LiO₆ octahedron, uneven bonds, angles 74 to 110°]. Ta has 6 O (3 at 1.90 and 3 at 2.06 Å) [TaO₆ octahedron, angles 82 to 97°]. O has 2 Ta at 1.90 and 2.06 Å and 2 Li at 2.03 and 2.26 Å. The shortest Li–Ta distance is 2.98 Å, Li–Li 3.73 Å and Ta–Ta 3.73 Å.", "Formation energy: −2.983 eV per atom, from bcc Li (space group Im-3m), bcc Ta (space group Im-3m) and O₂ molecules.", "Magnetism: no moments.", "r²SCAN had relaxed the crystal to 10.51 Å³ per atom.", "Band gap (r²SCAN0): 6.60 eV, indirect, from a point near k = (0.01, 0.03, 0.47) to Γ. At their nearest, the two edges' k-points lie 0.22 Å⁻¹ apart. The least direct gap is 6.63 eV, at Γ. On this structure r²SCAN's gap is 4.43 eV, and its least direct gap is 4.46 eV. Here k is in the reciprocal axes of the conventional cell."]}, "run_times": {"this_calculation": ["r²SCAN single point, 4 runs (10 atoms): from 4 s (3×3×3 k-mesh) to 8 s (432 k-points) on 4 vCPUs (Intel Xeon), summing to 24 s.", "r²SCAN relaxation (10 atoms, 108 k-points, 5 steps): 4 s on 4 vCPUs (AMD EPYC 9R45).", "r²SCAN0 relaxation (10 atoms, 3×3×3 k-mesh, 6 steps): 14 s on 16 vCPUs (AMD EPYC).", "r²SCAN single point with band energies, 3 runs (10 atoms, 108 k-points): from 9 s (bands at 15 k-points) to 11 s (bands at 10 k-points) on 4 vCPUs (Intel Xeon), summing to 31 s.", "r²SCAN0 single point with band energies (10 atoms, 4×4×4 k-mesh, bands at 3 k-points): 13 s on 16 vCPUs (Intel Xeon).", "Together these used 11 vCPU-minutes."]}}